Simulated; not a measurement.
{"material": "amorphous Pr₁O₁.₂₉N₀.₁₄ on 4H-SiC", "family": "amorphous insulators on GaN and silicon carbide", "design": {"channel": "4H-SiC", "host": "Pr", "guest": null, "share": 0.2, "nitrogen": 0.1}, "what": "one cell of amorphous Pr₁O₁.₂₉N₀.₁₄", "formula": "Pr38N6O48", "method": "Quenched from the melt with the learned potential PET-MAD, which also gave the vibrations, and relaxed with its cell in r²SCAN (our DFT code). The gap with vibrations is from one snapshot, so its difference from the gap at rest is noisy. A gap is at Γ. It passes over one filled level for every 20 anions, and up to as many empty ones that are spread over fewer than ten atoms. The optical permittivity is from r²SCAN in VASP.", "check_against_measurements": {"summary": "Barriers for holes were compared with 18 photoemission values from three groups, mostly of simple oxides on GaN. A change of insulator within one group's values was 0.63 eV off, against 1.03 eV for predicting no change, but among the metal oxides alone it was hardly better than predicting no change. Barriers for electrons failed the same check (1.6 eV off, no better than no change), and oxynitrides, the interface's own dipole and the other properties are unchecked.", "properties": {"barrier for holes": {"bar": "missed, with an error in a change of 0.63 eV, where 0.5 was allowed and predicting no change gives 1.03", "least_change_taken_as_resolved": "0.65 eV"}}, "failed": {"barrier for electrons": "an error in a change of 1.63 eV, against a bar of 0.50 and 1.60 for predicting no change"}}, "known_limit": "Against 12 measured cases on GaN and SiC, ten of this method's conduction edges were within about 0.8 eV, as often high as low. MgO's was about 3 eV too low, and that of an oxide of Al and Ti 1.5 eV too high. So a change in the barrier for electrons between insulators was no better than predicting none. Where our DFT code holds a lanthanide's 4f shell in the core, it uses pslibrary's PAW files with an added f projector. That projector was set by agreement with VASP, so a repeat in VASP isn't wholly independent.", "caveats": ["The learned potential treated Pr as La. DFT has Pr with its 4f shell in the core, so the edges leave out any 4f levels.", "By our own rule, a cell is partly crystallised if its cations' strongest Bragg peak is over half a perfect crystal's. Glassy ones have 0.15 to 0.4 of it, and some lie between.", "The hybrid's gaps of these glasses can miss those of real films by about 2 eV either way. Silica's is 9.9 eV against a measured 8.9 (Afanas'ev and Stesmans, 2000), and MgO's barriers on GaN are 2.3 eV for holes and 0.1 for electrons, against a measured 1.2 and 2.8 (Supardan and colleagues, 2019)."], "quench_ps": 13.8, "partly_crystallised": false, "density_g_cm3": 6.355, "optical_permittivity_zz": 4.685, "gap_ev": {"r2scan": 2.921, "hse06": 3.647, "dielectric_dependent_pbe0": 4.099, "dielectric_dependent_pbe0_with_vibrations": 3.926}, "cations": {"Pr": {"anions_around": 6.132, "median_bond_angstrom": 2.453}}, "largest_force_left_ev_angstrom": 0.053, "structure_from_learned_potential": {"lattice_angstrom": [[11.896, 0.0, 0.0], [0.0, 11.896, 0.0], [0.0, 0.0, 11.896]], "sites_fractional": [["O", 0.1284, 0.9832, 0.7605], ["Pr", 0.4717, 0.9345, 0.8785], ["Pr", 0.9245, 0.6175, 0.0934], ["O", 0.6985, 0.7804, 0.7505], ["Pr", 0.9893, 0.1505, 0.3468], ["Pr", 0.2661, 0.8535, 0.6833], ["O", 0.1449, 0.1247, 0.4863], ["O", 0.4592, 0.6388, 0.46], ["Pr", 0.6555, 0.7777, 0.0902], ["Pr", 0.4419, 0.516, 0.264], ["Pr", 0.0094, 0.6743, 0.6093], ["Pr", 0.7855, 0.9416, 0.8607], ["N", 0.9302, 0.2864, 0.5015], ["O", 0.0928, 0.9804, 0.2664], ["Pr", 0.0058, 0.067, 0.6319], ["Pr", 0.7409, 0.6678, 0.3569], ["O", 0.9466, 0.5337, 0.7431], ["Pr", 0.6823, 0.4218, 0.1194], ["N", 0.8609, 0.0381, 0.472], ["O", 0.3096, 0.5718, 0.9423], ["O", 0.8529, 0.2904, 0.9028], ["O", 0.422, 0.7688, 0.7577], ["Pr", 0.9466, 0.9179, 0.1392], ["O", 0.5058, 0.4811, 0.0657], ["O", 0.5756, 0.9155, 0.2189], ["Pr", 0.7659, 0.9151, 0.6076], ["Pr", 0.1708, 0.4935, 0.8395], ["O", 0.7031, 0.3251, 0.6766], ["O", 0.1466, 0.7075, 0.7619], ["Pr", 0.7525, 0.2051, 0.527], ["O", 0.858, 0.0908, 0.1981], ["Pr", 0.2569, 0.0233, 0.123], ["Pr", 0.7316, 0.9752, 0.3327], ["O", 0.0782, 0.7664, 0.0936], ["Pr", 0.4856, 0.0584, 0.588], ["O", 0.578, 0.3738, 0.2851], ["N", 0.656, 0.8304, 0.4643], ["Pr", 0.2024, 0.3095, 0.5522], ["O", 0.133, 0.133, 0.0233], ["O", 0.5713, 0.6715, 0.2413], ["O", 0.0455, 0.5636, 0.2468], ["N", 0.8199, 0.7922, 0.2215], ["Pr", 0.5496, 0.7262, 0.6195], ["Pr", 0.4963, 0.5942, 0.9004], ["O", 0.2698, 0.6045, 0.2205], ["O", 0.5918, 0.5637, 0.7248], ["N", 0.6213, 0.0286, 0.7229], ["O", 0.624, 0.2526, 0.032], ["O", 0.3511, 0.0797, 0.2956], ["Pr", 0.439, 0.2489, 0.3522], ["O", 0.9382, 0.8498, 0.6949], ["Pr", 0.2222, 0.1403, 0.8458], ["Pr", 0.6741, 0.2082, 0.8345], ["O", 0.0585, 0.504, 0.0054], ["O", 0.331, 0.4177, 0.4208], ["O", 0.6028, 0.1216, 0.4142], ["O", 0.8802, 0.6119, 0.4815], ["O", 0.0196, 0.3058, 0.2205], ["O", 0.3575, 0.0257, 0.7408], ["Pr", 0.2821, 0.5784, 0.5191], ["Pr", 0.1298, 0.7273, 0.2911], ["O", 0.3875, 0.8943, 0.5203], ["O", 0.3061, 0.459, 0.6723], ["Pr", 0.7826, 0.6237, 0.8158], ["Pr", 0.2873, 0.7301, 0.0553], ["Pr", 0.5786, 0.0861, 0.119], ["Pr", 0.9155, 0.3392, 0.7177], ["N", 0.6437, 0.9654, 0.9877], ["Pr", 0.4146, 0.3151, 0.0033], ["O", 0.4771, 0.76, 0.9972], ["O", 0.1668, 0.765, 0.492], ["O", 0.4047, 0.2391, 0.558], ["Pr", 0.4699, 0.8126, 0.3424], ["O", 0.7111, 0.5856, 0.9906], ["O", 0.3412, 0.3386, 0.1871], ["Pr", 0.2347, 0.9737, 0.4063], ["O", 0.2571, 0.9009, 0.9601], ["O", 0.5032, 0.3186, 0.822], ["O", 0.1014, 0.2443, 0.7158], ["Pr", 0.1629, 0.4259, 0.1514], ["O", 0.4116, 0.0987, 0.0121], ["Pr", 0.9504, 0.4527, 0.3841], ["O", 0.2916, 0.8428, 0.2392], ["O", 0.8132, 0.5175, 0.2338], ["Pr", 0.0552, 0.8425, 0.8786], ["O", 0.1054, 0.4959, 0.514], ["O", 0.8458, 0.1264, 0.7131], ["Pr", 0.9519, 0.1982, 0.0403], ["O", 0.9374, 0.0082, 0.9623], ["O", 0.8707, 0.7664, 0.9426], ["Pr", 0.5017, 0.3936, 0.655], ["O", 0.2379, 0.3306, 0.925]]}, "structure_after_r2scan": {"lattice_angstrom": [[12.221, 0.026, 0.057], [0.026, 11.384, 0.019], [0.057, 0.019, 11.657]], "sites_fractional": [["O", 0.1224, 0.9611, 0.7498], ["Pr", 0.5038, 0.9416, 0.853], ["Pr", 0.9331, 0.5873, 0.0864], ["O", 0.6658, 0.8032, 0.8435], ["Pr", 0.9881, 0.1312, 0.3698], ["Pr", 0.2669, 0.8422, 0.6859], ["O", 0.143, 0.1053, 0.5074], ["O", 0.4299, 0.6423, 0.4086], ["Pr", 0.6672, 0.7816, 0.0704], ["Pr", 0.4454, 0.5295, 0.2313], ["Pr", 0.0146, 0.6633, 0.6182], ["Pr", 0.7965, 0.9661, 0.8676], ["N", 0.9185, 0.2717, 0.5107], ["O", 0.0968, 0.961, 0.2708], ["Pr", 0.9938, 0.0621, 0.6491], ["Pr", 0.7412, 0.6662, 0.3493], ["O", 0.9504, 0.541, 0.7709], ["Pr", 0.6774, 0.4292, 0.1105], ["N", 0.8499, 0.0102, 0.4963], ["O", 0.3159, 0.5496, 0.9267], ["O", 0.8115, 0.3209, 0.9845], ["O", 0.4283, 0.7733, 0.7537], ["Pr", 0.9482, 0.9082, 0.1385], ["O", 0.5093, 0.5102, 0.0453], ["O", 0.5902, 0.9292, 0.2005], ["Pr", 0.7474, 0.8757, 0.6061], ["Pr", 0.1602, 0.4874, 0.8323], ["O", 0.7217, 0.3383, 0.6821], ["O", 0.1518, 0.6978, 0.7791], ["Pr", 0.7403, 0.1776, 0.5557], ["O", 0.8726, 0.0848, 0.2134], ["Pr", 0.2497, 0.0334, 0.1274], ["Pr", 0.7307, 0.9805, 0.3245], ["O", 0.0741, 0.7424, 0.0873], ["Pr", 0.4817, 0.0511, 0.5681], ["O", 0.5651, 0.3872, 0.2937], ["N", 0.639, 0.8199, 0.4527], ["Pr", 0.2236, 0.2834, 0.5985], ["O", 0.1522, 0.1879, 0.0437], ["O", 0.5876, 0.6722, 0.2236], ["O", 0.0478, 0.5475, 0.2628], ["N", 0.8114, 0.802, 0.2271], ["Pr", 0.5101, 0.7104, 0.5804], ["Pr", 0.4982, 0.6108, 0.8668], ["O", 0.2621, 0.5915, 0.1993], ["O", 0.6255, 0.5966, 0.6962], ["N", 0.629, 0.0236, 0.6846], ["O", 0.579, 0.2756, 0.0336], ["O", 0.3589, 0.0669, 0.3005], ["Pr", 0.4307, 0.2581, 0.3519], ["O", 0.9067, 0.809, 0.7198], ["Pr", 0.2159, 0.1167, 0.8549], ["Pr", 0.6816, 0.24, 0.8663], ["O", 0.0651, 0.4528, 0.0141], ["O", 0.2726, 0.3793, 0.4091], ["O", 0.6011, 0.1269, 0.415], ["O", 0.8855, 0.6026, 0.4875], ["O", 0.0181, 0.2899, 0.2476], ["O", 0.3557, 0.0233, 0.7324], ["Pr", 0.2731, 0.5599, 0.493], ["Pr", 0.1359, 0.7216, 0.2773], ["O", 0.3832, 0.8772, 0.5122], ["O", 0.3961, 0.5431, 0.6347], ["Pr", 0.7842, 0.6442, 0.8142], ["Pr", 0.2908, 0.7284, 0.0361], ["Pr", 0.5385, 0.1019, 0.1104], ["Pr", 0.9205, 0.346, 0.7004], ["N", 0.6498, 0.0371, 0.9648], ["Pr", 0.4018, 0.3439, 0.971], ["O", 0.4718, 0.7785, 0.9973], ["O", 0.1646, 0.7504, 0.4925], ["O", 0.4218, 0.2518, 0.5603], ["Pr", 0.4737, 0.8246, 0.3133], ["O", 0.7421, 0.5888, 0.9976], ["O", 0.3549, 0.3349, 0.1718], ["Pr", 0.2339, 0.9595, 0.4109], ["O", 0.2188, 0.9107, 0.9683], ["O", 0.532, 0.3856, 0.8283], ["O", 0.0777, 0.225, 0.7329], ["Pr", 0.1706, 0.4005, 0.1786], ["O", 0.388, 0.1007, 0.9929], ["Pr", 0.9321, 0.4366, 0.3767], ["O", 0.2958, 0.8357, 0.2215], ["O", 0.8175, 0.5007, 0.2333], ["Pr", 0.0491, 0.831, 0.8881], ["O", 0.1332, 0.4728, 0.6175], ["O", 0.8443, 0.142, 0.7524], ["Pr", 0.9572, 0.2141, 0.0613], ["O", 0.96, 0.0243, 0.9691], ["O", 0.8717, 0.7881, 0.972], ["Pr", 0.5389, 0.4048, 0.6431], ["O", 0.2752, 0.3124, 0.8047]]}, "run_times": ["r²SCAN and HSE06 on the channel's crystal in our DFT code (8 atoms): 8 s on 16 vCPUs (Intel Xeon).", "melt, quench and vibrations of the glass with PET-MAD, 6 runs (92 atoms): 1,546 to 1,641 s each on 4 vCPUs (AMD EPYC).", "r²SCAN relaxation of the glass in our DFT code, 6 runs (92 atoms): 495 to 976 s each on 16 vCPUs (Intel Xeon).", "levels of the glass in our DFT code, once with HSE06 and twice with dielectric-dependent PBE0, 6 runs (92 atoms): 332 to 508 s each on 16 vCPUs (AMD EPYC, Intel Xeon).", "melt and quench of the insulator on the channel with PET-MAD, 10 runs (267 atoms): 867 to 1,894 s each on 16 vCPUs (AMD EPYC, Intel Xeon).", "r²SCAN relaxation of the stack in our DFT code, 10 runs (363 atoms): 298 to 658 s each on 16 vCPUs (AMD EPYC, Intel Xeon)."]}